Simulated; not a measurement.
{"material": "amorphous Si₁O₀.₈N₀.₈ on 4H-SiC", "family": "amorphous insulators on GaN and silicon carbide", "design": {"channel": "4H-SiC", "host": "Si", "guest": null, "share": 0.4, "nitrogen": 0.5}, "what": "one periodic stack of amorphous Si₁O₀.₈N₀.₈ and 4H-SiC(0001), with two interfaces", "formula": "C120H24N42O41Si166", "method": "Quenched from the melt with the learned potential PET-MAD, and partly relaxed in r²SCAN with the channel's inner planes held. The barriers use this stack's line-up, HSE06 edges for the channel, and dielectric-dependent PBE0 edges for the vibrating glass. The channel is two mirrored halves, whose backs are capped with hydrogen and face each other across a gap.", "check_against_measurements": {"summary": "Barriers for holes were compared with 18 photoemission values from three groups, mostly of simple oxides on GaN. A change of insulator within one group's values was 0.63 eV off, against 1.03 eV for predicting no change, but among the metal oxides alone it was hardly better than predicting no change. Barriers for electrons failed the same check (1.6 eV off, no better than no change), and oxynitrides, the interface's own dipole and the other properties are unchecked.", "properties": {"barrier for holes": {"bar": "missed, with an error in a change of 0.63 eV, where 0.5 was allowed and predicting no change gives 1.03", "least_change_taken_as_resolved": "0.65 eV"}}, "failed": {"barrier for electrons": "an error in a change of 1.63 eV, against a bar of 0.50 and 1.60 for predicting no change"}}, "known_limit": "Against 12 measured cases on GaN and SiC, ten of this method's conduction edges were within about 0.8 eV, as often high as low. MgO's was about 3 eV too low, and that of an oxide of Al and Ti 1.5 eV too high. So a change in the barrier for electrons between insulators was no better than predicting none.", "caveats": ["By our own rule, a cell is partly crystallised if its cations' strongest Bragg peak is over half a perfect crystal's. Glassy ones have 0.15 to 0.4 of it, and some lie between.", "The hybrid's gaps of these glasses can miss those of real films by about 2 eV either way. Silica's is 9.9 eV against a measured 8.9 (Afanas'ev and Stesmans, 2000), and MgO's barriers on GaN are 2.3 eV for holes and 0.1 for electrons, against a measured 1.2 and 2.8 (Supardan and colleagues, 2019)."], "against_photoemission": "This very pair wasn't compared. In the check's SiO₂ on 4H-SiC, the insulator's conduction edge over the channel's valence edge is 0.13 eV above one group's measured value, and the barrier for holes is 0.88 eV above one group's measured value. Nitrogen moves the valence edge, and this design may miss by another amount.", "quench_ps": 13.8, "partly_crystallised": false, "strongest_bragg_peak_of_the_cations": 0.231, "barriers_ev": {"electrons": 3.429, "holes": -0.138}, "r2scan_gap_at_one_k_point_ev": 0.844, "largest_force_left_ev_angstrom": 0.088, "structure_from_learned_potential": {"lattice_angstrom": [[9.228, 5.328, 0.0], [-9.228, 5.328, 0.0], [0.0, 0.0, 45.07]], "sites_fractional": [["Si", 0.9978, 0.4963, 0.6075], ["Si", 0.1621, 0.8324, 0.6068], ["Si", 0.9921, 0.9912, 0.6078], ["Si", 0.1596, 0.3271, 0.6094], ["Si", 0.3281, 0.6722, 0.6099], ["Si", 0.3221, 0.1622, 0.6112], ["Si", 0.5053, 0.4994, 0.6094], ["Si", 0.6622, 0.8357, 0.607], ["Si", 0.496, 0.0054, 0.6063], ["Si", 0.6632, 0.332, 0.6048], ["Si", 0.8318, 0.6653, 0.6049], ["Si", 0.8277, 0.1673, 0.6053], ["C", 0.1616, 0.6646, 0.5942], ["C", 0.3271, 0.0003, 0.594], ["C", 0.1605, 0.1626, 0.5954], ["C", 0.3325, 0.5003, 0.5983], ["C", 0.495, 0.8347, 0.5944], ["C", 0.4919, 0.3283, 0.595], ["C", 0.6647, 0.6675, 0.5941], ["C", 0.8311, 0.0008, 0.5942], ["C", 0.6639, 0.1661, 0.5918], ["C", 0.8319, 0.4989, 0.5934], ["C", 0.9965, 0.8305, 0.5925], ["C", 0.9983, 0.3316, 0.5935], ["Si", 0.166, 0.6663, 0.5521], ["Si", 0.3322, 0.0007, 0.552], ["Si", 0.166, 0.1659, 0.5526], ["Si", 0.3333, 0.5002, 0.5534], ["Si", 0.4986, 0.8332, 0.5521], ["Si", 0.4973, 0.3316, 0.5524], ["Si", 0.666, 0.6666, 0.5518], ["Si", 0.8334, 0.0004, 0.5518], ["Si", 0.6661, 0.1662, 0.5508], ["Si", 0.8338, 0.5001, 0.5514], ["Si", 0.9998, 0.833, 0.5511], ["Si", 0.0002, 0.333, 0.5516], ["C", 0.1667, 0.5, 0.5383], ["C", 0.3333, 0.8333, 0.5383], ["C", 0.1667, 1.0, 0.5383], ["C", 0.3333, 0.3333, 0.5383], ["C", 0.5, 0.6667, 0.5383], ["C", 0.5, 0.1667, 0.5383], ["C", 0.6667, 0.5, 0.5383], ["C", 0.8333, 0.8333, 0.5383], ["C", 0.6667, 1.0, 0.5383], ["C", 0.8333, 0.3333, 0.5383], ["C", 0.0, 0.6667, 0.5383], ["C", 0.0, 0.1667, 0.5383], ["Si", 0.1667, 0.5, 0.4963], ["Si", 0.3333, 0.8333, 0.4963], ["Si", 0.1667, 1.0, 0.4963], ["Si", 0.3333, 0.3333, 0.4963], ["Si", 0.5, 0.6667, 0.4963], ["Si", 0.5, 0.1667, 0.4963], ["Si", 0.6667, 0.5, 0.4963], ["Si", 0.8333, 0.8333, 0.4963], ["Si", 0.6667, 1.0, 0.4963], ["Si", 0.8333, 0.3333, 0.4963], ["Si", 0.0, 0.6667, 0.4963], ["Si", 0.0, 0.1667, 0.4963], ["C", 0.1667, 0.6667, 0.4823], ["C", 0.3333, 0.0, 0.4823], ["C", 0.1667, 0.1667, 0.4823], ["C", 0.3333, 0.5, 0.4823], ["C", 0.5, 0.8333, 0.4823], ["C", 0.5, 0.3333, 0.4823], ["C", 0.6667, 0.6667, 0.4823], ["C", 0.8333, 0.0, 0.4823], ["C", 0.6667, 0.1667, 0.4823], ["C", 0.8333, 0.5, 0.4823], ["C", 0.0, 0.8333, 0.4823], ["C", 0.0, 0.3333, 0.4823], ["Si", 0.1667, 0.6667, 0.4404], ["Si", 0.3333, 0.0, 0.4404], ["Si", 0.1667, 0.1667, 0.4404], ["Si", 0.3333, 0.5, 0.4404], ["Si", 0.5, 0.8333, 0.4404], ["Si", 0.5, 0.3333, 0.4404], ["Si", 0.6667, 0.6667, 0.4404], ["Si", 0.8333, 0.0, 0.4404], ["Si", 0.6667, 0.1667, 0.4404], ["Si", 0.8333, 0.5, 0.4404], ["Si", 0.0, 0.8333, 0.4404], ["Si", 0.0, 0.3333, 0.4404], ["C", 1.0, 0.5, 0.4266], ["C", 0.1667, 0.8333, 0.4266], ["C", 0.0, 0.0, 0.4266], ["C", 0.1667, 0.3333, 0.4266], ["C", 0.3333, 0.6667, 0.4266], ["C", 0.3333, 0.1667, 0.4266], ["C", 0.5, 0.5, 0.4266], ["C", 0.6667, 0.8333, 0.4266], ["C", 0.5, 1.0, 0.4266], ["C", 0.6667, 0.3333, 0.4266], ["C", 0.8333, 0.6667, 0.4266], ["C", 0.8333, 0.1667, 0.4266], ["Si", 1.0, 0.5, 0.3846], ["Si", 0.1667, 0.8333, 0.3846], ["Si", 0.0, 0.0, 0.3846], ["Si", 0.1667, 0.3333, 0.3846], ["Si", 0.3333, 0.6667, 0.3846], ["Si", 0.3333, 0.1667, 0.3846], ["Si", 0.5, 0.5, 0.3846], ["Si", 0.6667, 0.8333, 0.3846], ["Si", 0.5, 1.0, 0.3846], ["Si", 0.6667, 0.3333, 0.3846], ["Si", 0.8333, 0.6667, 0.3846], ["Si", 0.8333, 0.1667, 0.3846], ["C", 0.1667, 0.6667, 0.3706], ["C", 0.3333, 0.0, 0.3706], ["C", 0.1667, 0.1667, 0.3706], ["C", 0.3333, 0.5, 0.3706], ["C", 0.5, 0.8333, 0.3706], ["C", 0.5, 0.3333, 0.3706], ["C", 0.6667, 0.6667, 0.3706], ["C", 0.8333, 0.0, 0.3706], ["C", 0.6667, 0.1667, 0.3706], ["C", 0.8333, 0.5, 0.3706], ["C", 0.0, 0.8333, 0.3706], ["C", 0.0, 0.3333, 0.3706], ["H", 0.1667, 0.6667, 0.3468], ["H", 0.3333, 0.0, 0.3468], ["H", 0.1667, 0.1667, 0.3468], ["H", 0.3333, 0.5, 0.3468], ["H", 0.5, 0.8333, 0.3468], ["H", 0.5, 0.3333, 0.3468], ["H", 0.6667, 0.6667, 0.3468], ["H", 0.8333, 0.0, 0.3468], ["H", 0.6667, 0.1667, 0.3468], ["H", 0.8333, 0.5, 0.3468], ["H", 0.0, 0.8333, 0.3468], ["H", 0.0, 0.3333, 0.3468], ["Si", 0.0006, 0.5057, 0.0023], ["Si", 0.1699, 0.8356, 0.0007], ["Si", 0.0121, 0.0118, 0.9991], ["Si", 0.1691, 0.3332, 0.999], ["Si", 0.3337, 0.6669, 0.0004], ["Si", 0.3432, 0.1769, 0.9987], ["Si", 0.4994, 0.5087, 0.9982], ["Si", 0.674, 0.8504, 0.9984], ["Si", 0.5038, 0.0054, 0.0005], ["Si", 0.6689, 0.3452, 0.001], ["Si", 0.8364, 0.6836, 0.9982], ["Si", 0.8347, 0.1795, 0.9995], ["C", 0.1696, 0.67, 0.0152], ["C", 0.3368, 0.006, 0.0127], ["C", 0.1748, 0.1724, 0.014], ["C", 0.3335, 0.5014, 0.0137], ["C", 0.5024, 0.8372, 0.0133], ["C", 0.5033, 0.3434, 0.0137], ["C", 0.6673, 0.6766, 0.012], ["C", 0.8418, 0.0128, 0.013], ["C", 0.6688, 0.1753, 0.0143], ["C", 0.8354, 0.5118, 0.0138], ["C", 0.0046, 0.8413, 0.0135], ["C", 0.0033, 0.338, 0.0133], ["Si", 0.1673, 0.667, 0.0565], ["Si", 0.3338, 0.0013, 0.0555], ["Si", 0.168, 0.1672, 0.0558], ["Si", 0.3334, 0.4998, 0.0557], ["Si", 0.5007, 0.8336, 0.0556], ["Si", 0.5002, 0.3352, 0.0557], ["Si", 0.6665, 0.6683, 0.055], ["Si", 0.835, 0.0025, 0.0555], ["Si", 0.6672, 0.168, 0.0561], ["Si", 0.8334, 0.5028, 0.0559], ["Si", 0.0005, 0.8344, 0.0556], ["Si", 0.0005, 0.3332, 0.0559], ["C", 0.1667, 0.5, 0.0697], ["C", 0.3333, 0.8333, 0.0697], ["C", 0.1667, 1.0, 0.0697], ["C", 0.3333, 0.3333, 0.0697], ["C", 0.5, 0.6667, 0.0697], ["C", 0.5, 0.1667, 0.0697], ["C", 0.6667, 0.5, 0.0697], ["C", 0.8333, 0.8333, 0.0697], ["C", 0.6667, 1.0, 0.0697], ["C", 0.8333, 0.3333, 0.0697], ["C", 0.0, 0.6667, 0.0697], ["C", 0.0, 0.1667, 0.0697], ["Si", 0.1667, 0.5, 0.1117], ["Si", 0.3333, 0.8333, 0.1117], ["Si", 0.1667, 1.0, 0.1117], ["Si", 0.3333, 0.3333, 0.1117], ["Si", 0.5, 0.6667, 0.1117], ["Si", 0.5, 0.1667, 0.1117], ["Si", 0.6667, 0.5, 0.1117], ["Si", 0.8333, 0.8333, 0.1117], ["Si", 0.6667, 1.0, 0.1117], ["Si", 0.8333, 0.3333, 0.1117], ["Si", 0.0, 0.6667, 0.1117], ["Si", 0.0, 0.1667, 0.1117], ["C", 0.1667, 0.6667, 0.1257], ["C", 0.3333, 0.0, 0.1257], ["C", 0.1667, 0.1667, 0.1257], ["C", 0.3333, 0.5, 0.1257], ["C", 0.5, 0.8333, 0.1257], ["C", 0.5, 0.3333, 0.1257], ["C", 0.6667, 0.6667, 0.1257], ["C", 0.8333, 0.0, 0.1257], ["C", 0.6667, 0.1667, 0.1257], ["C", 0.8333, 0.5, 0.1257], ["C", 0.0, 0.8333, 0.1257], ["C", 0.0, 0.3333, 0.1257], ["Si", 0.1667, 0.6667, 0.1676], ["Si", 0.3333, 0.0, 0.1676], ["Si", 0.1667, 0.1667, 0.1676], ["Si", 0.3333, 0.5, 0.1676], ["Si", 0.5, 0.8333, 0.1676], ["Si", 0.5, 0.3333, 0.1676], ["Si", 0.6667, 0.6667, 0.1676], ["Si", 0.8333, 0.0, 0.1676], ["Si", 0.6667, 0.1667, 0.1676], ["Si", 0.8333, 0.5, 0.1676], ["Si", 0.0, 0.8333, 0.1676], ["Si", 0.0, 0.3333, 0.1676], ["C", 1.0, 0.5, 0.1814], ["C", 0.1667, 0.8333, 0.1814], ["C", 0.0, 0.0, 0.1814], ["C", 0.1667, 0.3333, 0.1814], ["C", 0.3333, 0.6667, 0.1814], ["C", 0.3333, 0.1667, 0.1814], ["C", 0.5, 0.5, 0.1814], ["C", 0.6667, 0.8333, 0.1814], ["C", 0.5, 1.0, 0.1814], ["C", 0.6667, 0.3333, 0.1814], ["C", 0.8333, 0.6667, 0.1814], ["C", 0.8333, 0.1667, 0.1814], ["Si", 1.0, 0.5, 0.2235], ["Si", 0.1667, 0.8333, 0.2235], ["Si", 0.0, 0.0, 0.2235], ["Si", 0.1667, 0.3333, 0.2235], ["Si", 0.3333, 0.6667, 0.2235], ["Si", 0.3333, 0.1667, 0.2235], ["Si", 0.5, 0.5, 0.2235], ["Si", 0.6667, 0.8333, 0.2235], ["Si", 0.5, 1.0, 0.2235], ["Si", 0.6667, 0.3333, 0.2235], ["Si", 0.8333, 0.6667, 0.2235], ["Si", 0.8333, 0.1667, 0.2235], ["C", 0.1667, 0.6667, 0.2375], ["C", 0.3333, 0.0, 0.2375], ["C", 0.1667, 0.1667, 0.2375], ["C", 0.3333, 0.5, 0.2375], ["C", 0.5, 0.8333, 0.2375], ["C", 0.5, 0.3333, 0.2375], ["C", 0.6667, 0.6667, 0.2375], ["C", 0.8333, 0.0, 0.2375], ["C", 0.6667, 0.1667, 0.2375], ["C", 0.8333, 0.5, 0.2375], ["C", 0.0, 0.8333, 0.2375], ["C", 0.0, 0.3333, 0.2375], ["H", 0.1667, 0.6667, 0.2612], ["H", 0.3333, 0.0, 0.2612], ["H", 0.1667, 0.1667, 0.2612], ["H", 0.3333, 0.5, 0.2612], ["H", 0.5, 0.8333, 0.2612], ["H", 0.5, 0.3333, 0.2612], ["H", 0.6667, 0.6667, 0.2612], ["H", 0.8333, 0.0, 0.2612], ["H", 0.6667, 0.1667, 0.2612], ["H", 0.8333, 0.5, 0.2612], ["H", 0.0, 0.8333, 0.2612], ["H", 0.0, 0.3333, 0.2612], ["O", 0.4841, 0.7501, 0.6865], ["N", 0.5036, 0.8872, 0.8087], ["N", 0.9624, 0.5518, 0.7206], ["N", 0.3073, 0.6405, 0.9623], ["Si", 0.1558, 0.6538, 0.9521], ["N", 0.7772, 0.6672, 0.7431], ["O", 0.116, 0.8321, 0.8771], ["N", 0.2252, 0.4321, 0.8058], ["N", 0.8617, 0.0755, 0.7442], ["O", 0.2588, 0.4669, 0.9153], ["O", 0.5238, 0.006, 0.9647], ["Si", 0.6857, 0.5615, 0.6679], ["Si", 0.8911, 0.786, 0.7692], ["N", 0.4852, 0.5, 0.9587], ["Si", 0.8652, 0.6343, 0.7147], ["N", 0.3039, 0.0544, 0.742], ["Si", 0.5212, 0.3616, 0.946], ["Si", 0.3841, 0.9556, 0.7292], ["N", 0.3502, 0.2512, 0.7991], ["Si", 0.1892, 0.1737, 0.9462], ["O", 0.6921, 0.7011, 0.6839], ["Si", 0.8209, 0.3708, 0.7101], ["N", 0.7067, 0.1863, 0.8013], ["O", 0.6505, 0.3969, 0.8159], ["Si", 0.856, 0.8794, 0.9475], ["O", 0.7799, 0.3055, 0.7437], ["N", 0.552, 0.3736, 0.9074], ["O", 0.2159, 0.6103, 0.6999], ["O", 0.6299, 0.7986, 0.8696], ["N", 0.5857, 0.7752, 0.7439], ["N", 0.4622, 0.4677, 0.7425], ["O", 0.5494, 0.5017, 0.6449], ["O", 0.9729, 0.9491, 0.6437], ["O", 0.5761, 0.0768, 0.8545], ["O", 0.8385, 0.728, 0.9623], ["N", 0.7962, 0.6436, 0.8799], ["N", 0.2803, 0.9607, 0.7936], ["Si", 0.3857, 0.567, 0.9391], ["Si", 0.9449, 0.4157, 0.8821], ["Si", 0.8328, 0.38, 0.9476], ["N", 0.9078, 0.8916, 0.854], ["Si", 0.3722, 0.1328, 0.7767], ["O", 0.7805, 0.0273, 0.8331], ["O", 0.1383, 0.5073, 0.756], ["Si", 0.1991, 0.2674, 0.7935], ["N", 0.7942, 0.3798, 0.8596], ["O", 0.3642, 0.6192, 0.8576], ["N", 0.4957, 0.044, 0.6436], ["Si", 0.4669, 0.7348, 0.8823], ["Si", 0.9047, 0.1229, 0.7072], ["O", 0.3126, 0.698, 0.645], ["O", 0.1653, 0.3038, 0.9628], ["N", 0.6725, 0.3629, 0.9623], ["O", 0.9669, 0.6984, 0.8293], ["Si", 0.167, 0.8874, 0.7615], ["Si", 0.6599, 0.0211, 0.9448], ["Si", 0.3256, 0.4817, 0.8379], ["Si", 0.1369, 0.6173, 0.731], ["Si", 0.9835, 0.062, 0.767], ["Si", 0.4851, 0.3478, 0.8249], ["Si", 0.3238, 0.9943, 0.6609], ["N", 0.7366, 0.9823, 0.6969], ["N", 0.3795, 0.8331, 0.8829], ["O", 0.2945, 0.3151, 0.6977], ["Si", 0.339, 0.8454, 0.8043], ["N", 0.9946, 0.5041, 0.964], ["N", 0.027, 0.019, 0.9596], ["O", 0.8112, 0.2022, 0.9606], ["Si", 0.6547, 0.1825, 0.7645], ["N", 0.2389, 0.7928, 0.743], ["N", 0.6419, 0.04, 0.91], ["O", 0.1481, 0.6666, 0.9176], ["N", 0.0825, 0.576, 0.8655], ["Si", 0.0479, 0.6053, 0.8297], ["Si", 0.8917, 0.9756, 0.8223], ["Si", 0.7762, 0.3493, 0.8211], ["N", 0.9396, 0.2981, 0.6961], ["O", 0.6655, 0.8501, 0.6423], ["Si", 0.6543, 0.1863, 0.658], ["O", 0.0102, 0.3085, 0.8907], ["Si", 0.3054, 0.3369, 0.7336], ["N", 0.5633, 0.0225, 0.7428], ["O", 0.4283, 0.2575, 0.856], ["N", 0.1622, 0.2379, 0.7555], ["O", 0.8449, 0.6687, 0.643], ["Si", 0.6741, 0.947, 0.7356], ["O", 0.673, 0.2222, 0.6919], ["N", 0.3556, 0.2014, 0.9598], ["O", 0.8425, 0.8779, 0.9122], ["O", 0.5391, 0.2363, 0.768], ["O", 0.9693, 0.7856, 0.6937], ["N", 0.7095, 0.8987, 0.9603], ["Si", 0.1867, 0.2078, 0.6724], ["O", 0.0145, 0.7399, 0.7734], ["Si", 0.9896, 0.3297, 0.6607], ["N", 0.2908, 0.1416, 0.6519], ["Si", 0.3954, 0.2274, 0.8912], ["O", 0.0307, 0.943, 0.7517], ["Si", 0.5983, 0.6315, 0.743], ["O", 0.1703, 0.8048, 0.965], ["N", 0.2001, 0.6753, 0.8082], ["Si", 0.7735, 0.8003, 0.8807], ["Si", 0.9954, 0.8206, 0.6592], ["O", 0.8144, 0.1888, 0.6432], ["N", 0.3489, 0.9119, 0.691], ["O", 0.4023, 0.0822, 0.8974], ["N", 0.7438, 0.4895, 0.6932], ["Si", 0.1741, 0.3283, 0.8937], ["Si", 0.9585, 0.766, 0.8605], ["O", 0.2308, 0.3453, 0.8599], ["Si", 0.3345, 0.7432, 0.6804], ["N", 0.1244, 0.2969, 0.6477], ["Si", 0.7305, 0.4585, 0.889], ["N", 0.2266, 0.2077, 0.9079], ["O", 0.6751, 0.3312, 0.6408], ["Si", 0.5088, 0.0177, 0.8877], ["N", 0.1591, 0.8485, 0.6452], ["N", 0.9561, 0.4509, 0.8089], ["O", 0.4927, 0.6863, 0.9151], ["N", 0.8387, 0.8784, 0.79], ["N", 0.0369, 0.1214, 0.8033], ["O", 0.9993, 0.4711, 0.644], ["Si", 0.126, 0.5048, 0.7918], ["O", 0.0379, 0.1075, 0.6917], ["Si", 0.6512, 0.828, 0.6781], ["Si", 0.636, 0.0345, 0.8246], ["Si", 0.1933, 0.736, 0.8853], ["O", 0.48, 0.4954, 0.8298], ["N", 0.8481, 0.4295, 0.9119]]}, "structure_after_r2scan": {"lattice_angstrom": [[9.228, 5.328, 0.0], [-9.228, 5.328, 0.0], [0.0, 0.0, 45.07]], "sites_fractional": [["Si", 0.998, 0.4928, 0.6081], ["Si", 0.1622, 0.8294, 0.6073], ["Si", 0.9917, 0.9878, 0.6084], ["Si", 0.1599, 0.3243, 0.61], ["Si", 0.3286, 0.6692, 0.61], ["Si", 0.3229, 0.1592, 0.6117], ["Si", 0.5057, 0.4971, 0.6097], ["Si", 0.662, 0.8325, 0.6074], ["Si", 0.496, 0.0025, 0.6066], ["Si", 0.6634, 0.3295, 0.6055], ["Si", 0.8318, 0.6624, 0.6053], ["Si", 0.8276, 0.1643, 0.6057], ["C", 0.1615, 0.6617, 0.5943], ["C", 0.3271, 0.9976, 0.594], ["C", 0.1607, 0.1598, 0.5956], ["C", 0.3328, 0.4979, 0.5984], ["C", 0.4955, 0.8323, 0.5943], ["C", 0.4928, 0.3264, 0.5951], ["C", 0.6652, 0.6653, 0.5941], ["C", 0.831, 0.998, 0.5944], ["C", 0.6641, 0.164, 0.5919], ["C", 0.8322, 0.4963, 0.5936], ["C", 0.9964, 0.8279, 0.5926], ["C", 0.9982, 0.3287, 0.5936], ["Si", 0.1657, 0.6658, 0.5524], ["Si", 0.3321, 0.0001, 0.5523], ["Si", 0.166, 0.1653, 0.553], ["Si", 0.3335, 0.4998, 0.5537], ["Si", 0.4987, 0.833, 0.5524], ["Si", 0.4973, 0.3311, 0.5527], ["Si", 0.666, 0.6663, 0.5521], ["Si", 0.8335, 0.0, 0.5521], ["Si", 0.6661, 0.1659, 0.5511], ["Si", 0.8339, 0.4996, 0.5517], ["Si", 0.9997, 0.8326, 0.5514], ["Si", 0.0001, 0.3326, 0.5519], ["C", 0.1667, 0.5, 0.5383], ["C", 0.3333, 0.8333, 0.5383], ["C", 0.1667, 1.0, 0.5383], ["C", 0.3333, 0.3333, 0.5383], ["C", 0.5, 0.6667, 0.5383], ["C", 0.5, 0.1667, 0.5383], ["C", 0.6667, 0.5, 0.5383], ["C", 0.8333, 0.8333, 0.5383], ["C", 0.6667, 1.0, 0.5383], ["C", 0.8333, 0.3333, 0.5383], ["C", 0.0, 0.6667, 0.5383], ["C", 0.0, 0.1667, 0.5383], ["Si", 0.1667, 0.5, 0.4963], ["Si", 0.3333, 0.8333, 0.4963], ["Si", 0.1667, 1.0, 0.4963], ["Si", 0.3333, 0.3333, 0.4963], ["Si", 0.5, 0.6667, 0.4963], ["Si", 0.5, 0.1667, 0.4963], ["Si", 0.6667, 0.5, 0.4963], ["Si", 0.8333, 0.8333, 0.4963], ["Si", 0.6667, 1.0, 0.4963], ["Si", 0.8333, 0.3333, 0.4963], ["Si", 0.0, 0.6667, 0.4963], ["Si", 0.0, 0.1667, 0.4963], ["C", 0.1667, 0.6667, 0.4823], ["C", 0.3333, 0.0, 0.4823], ["C", 0.1667, 0.1667, 0.4823], ["C", 0.3333, 0.5, 0.4823], ["C", 0.5, 0.8333, 0.4823], ["C", 0.5, 0.3333, 0.4823], ["C", 0.6667, 0.6667, 0.4823], ["C", 0.8333, 0.0, 0.4823], ["C", 0.6667, 0.1667, 0.4823], ["C", 0.8333, 0.5, 0.4823], ["C", 0.0, 0.8333, 0.4823], ["C", 0.0, 0.3333, 0.4823], ["Si", 0.1667, 0.6667, 0.4404], ["Si", 0.3333, 0.0, 0.4404], ["Si", 0.1667, 0.1667, 0.4404], ["Si", 0.3333, 0.5, 0.4404], ["Si", 0.5, 0.8333, 0.4404], ["Si", 0.5, 0.3333, 0.4404], ["Si", 0.6667, 0.6667, 0.4404], ["Si", 0.8333, 0.0, 0.4404], ["Si", 0.6667, 0.1667, 0.4404], ["Si", 0.8333, 0.5, 0.4404], ["Si", 0.0, 0.8333, 0.4404], ["Si", 0.0, 0.3333, 0.4404], ["C", 1.0, 0.5, 0.4266], ["C", 0.1667, 0.8333, 0.4266], ["C", 0.0, 0.0, 0.4266], ["C", 0.1667, 0.3333, 0.4266], ["C", 0.3333, 0.6667, 0.4266], ["C", 0.3333, 0.1667, 0.4266], ["C", 0.5, 0.5, 0.4266], ["C", 0.6667, 0.8333, 0.4266], ["C", 0.5, 1.0, 0.4266], ["C", 0.6667, 0.3333, 0.4266], ["C", 0.8333, 0.6667, 0.4266], ["C", 0.8333, 0.1667, 0.4266], ["Si", 1.0, 0.5, 0.3846], ["Si", 0.1667, 0.8333, 0.3846], ["Si", 0.0, 0.0, 0.3846], ["Si", 0.1667, 0.3333, 0.3846], ["Si", 0.3333, 0.6667, 0.3846], ["Si", 0.3333, 0.1667, 0.3846], ["Si", 0.5, 0.5, 0.3846], ["Si", 0.6667, 0.8333, 0.3846], ["Si", 0.5, 1.0, 0.3846], ["Si", 0.6667, 0.3333, 0.3846], ["Si", 0.8333, 0.6667, 0.3846], ["Si", 0.8333, 0.1667, 0.3846], ["C", 0.1667, 0.6667, 0.3706], ["C", 0.3333, 0.0, 0.3706], ["C", 0.1667, 0.1667, 0.3706], ["C", 0.3333, 0.5, 0.3706], ["C", 0.5, 0.8333, 0.3706], ["C", 0.5, 0.3333, 0.3706], ["C", 0.6667, 0.6667, 0.3706], ["C", 0.8333, 0.0, 0.3706], ["C", 0.6667, 0.1667, 0.3706], ["C", 0.8333, 0.5, 0.3706], ["C", 0.0, 0.8333, 0.3706], ["C", 0.0, 0.3333, 0.3706], ["H", 0.1667, 0.6667, 0.3468], ["H", 0.3333, 0.0, 0.3468], ["H", 0.1667, 0.1667, 0.3468], ["H", 0.3333, 0.5, 0.3468], ["H", 0.5, 0.8333, 0.3468], ["H", 0.5, 0.3333, 0.3468], ["H", 0.6667, 0.6667, 0.3468], ["H", 0.8333, 0.0, 0.3468], ["H", 0.6667, 0.1667, 0.3468], ["H", 0.8333, 0.5, 0.3468], ["H", 0.0, 0.8333, 0.3468], ["H", 0.0, 0.3333, 0.3468], ["Si", 0.9999, 0.5022, 0.0023], ["Si", 0.1691, 0.8316, 0.0007], ["Si", 0.0108, 0.008, 0.9994], ["Si", 0.1682, 0.3296, 0.9992], ["Si", 0.3328, 0.6633, 0.0004], ["Si", 0.3425, 0.1733, 0.999], ["Si", 0.4989, 0.5049, 0.9984], ["Si", 0.6735, 0.8465, 0.9987], ["Si", 0.5035, 0.0021, 0.0006], ["Si", 0.6681, 0.3415, 0.0011], ["Si", 0.8359, 0.6797, 0.9987], ["Si", 0.8339, 0.1759, 0.9996], ["C", 0.169, 0.6669, 0.0154], ["C", 0.3362, 0.0026, 0.0128], ["C", 0.1737, 0.1691, 0.0143], ["C", 0.333, 0.4984, 0.0139], ["C", 0.5016, 0.834, 0.0135], ["C", 0.5029, 0.3403, 0.014], ["C", 0.6667, 0.6731, 0.0125], ["C", 0.841, 0.0098, 0.0133], ["C", 0.6681, 0.1721, 0.0145], ["C", 0.8349, 0.5086, 0.0141], ["C", 0.0046, 0.8383, 0.0138], ["C", 0.0027, 0.3348, 0.0136], ["Si", 0.1671, 0.6665, 0.0565], ["Si", 0.3336, 0.0006, 0.0554], ["Si", 0.1678, 0.1666, 0.0558], ["Si", 0.3333, 0.4993, 0.0556], ["Si", 0.5004, 0.8328, 0.0555], ["Si", 0.5002, 0.3347, 0.0557], ["Si", 0.6661, 0.6676, 0.055], ["Si", 0.835, 0.0022, 0.0554], ["Si", 0.6669, 0.1675, 0.056], ["Si", 0.8333, 0.5023, 0.0559], ["Si", 0.0006, 0.834, 0.0556], ["Si", 0.0005, 0.3327, 0.0557], ["C", 0.1667, 0.5, 0.0697], ["C", 0.3333, 0.8333, 0.0697], ["C", 0.1667, 1.0, 0.0697], ["C", 0.3333, 0.3333, 0.0697], ["C", 0.5, 0.6667, 0.0697], ["C", 0.5, 0.1667, 0.0697], ["C", 0.6667, 0.5, 0.0697], ["C", 0.8333, 0.8333, 0.0697], ["C", 0.6667, 1.0, 0.0697], ["C", 0.8333, 0.3333, 0.0697], ["C", 0.0, 0.6667, 0.0697], ["C", 0.0, 0.1667, 0.0697], ["Si", 0.1667, 0.5, 0.1117], ["Si", 0.3333, 0.8333, 0.1117], ["Si", 0.1667, 1.0, 0.1117], ["Si", 0.3333, 0.3333, 0.1117], ["Si", 0.5, 0.6667, 0.1117], ["Si", 0.5, 0.1667, 0.1117], ["Si", 0.6667, 0.5, 0.1117], ["Si", 0.8333, 0.8333, 0.1117], ["Si", 0.6667, 1.0, 0.1117], ["Si", 0.8333, 0.3333, 0.1117], ["Si", 0.0, 0.6667, 0.1117], ["Si", 0.0, 0.1667, 0.1117], ["C", 0.1667, 0.6667, 0.1257], ["C", 0.3333, 0.0, 0.1257], ["C", 0.1667, 0.1667, 0.1257], ["C", 0.3333, 0.5, 0.1257], ["C", 0.5, 0.8333, 0.1257], ["C", 0.5, 0.3333, 0.1257], ["C", 0.6667, 0.6667, 0.1257], ["C", 0.8333, 0.0, 0.1257], ["C", 0.6667, 0.1667, 0.1257], ["C", 0.8333, 0.5, 0.1257], ["C", 0.0, 0.8333, 0.1257], ["C", 0.0, 0.3333, 0.1257], ["Si", 0.1667, 0.6667, 0.1676], ["Si", 0.3333, 0.0, 0.1676], ["Si", 0.1667, 0.1667, 0.1676], ["Si", 0.3333, 0.5, 0.1676], ["Si", 0.5, 0.8333, 0.1676], ["Si", 0.5, 0.3333, 0.1676], ["Si", 0.6667, 0.6667, 0.1676], ["Si", 0.8333, 0.0, 0.1676], ["Si", 0.6667, 0.1667, 0.1676], ["Si", 0.8333, 0.5, 0.1676], ["Si", 0.0, 0.8333, 0.1676], ["Si", 0.0, 0.3333, 0.1676], ["C", 1.0, 0.5, 0.1814], ["C", 0.1667, 0.8333, 0.1814], ["C", 0.0, 0.0, 0.1814], ["C", 0.1667, 0.3333, 0.1814], ["C", 0.3333, 0.6667, 0.1814], ["C", 0.3333, 0.1667, 0.1814], ["C", 0.5, 0.5, 0.1814], ["C", 0.6667, 0.8333, 0.1814], ["C", 0.5, 1.0, 0.1814], ["C", 0.6667, 0.3333, 0.1814], ["C", 0.8333, 0.6667, 0.1814], ["C", 0.8333, 0.1667, 0.1814], ["Si", 1.0, 0.5, 0.2235], ["Si", 0.1667, 0.8333, 0.2235], ["Si", 0.0, 0.0, 0.2235], ["Si", 0.1667, 0.3333, 0.2235], ["Si", 0.3333, 0.6667, 0.2235], ["Si", 0.3333, 0.1667, 0.2235], ["Si", 0.5, 0.5, 0.2235], ["Si", 0.6667, 0.8333, 0.2235], ["Si", 0.5, 1.0, 0.2235], ["Si", 0.6667, 0.3333, 0.2235], ["Si", 0.8333, 0.6667, 0.2235], ["Si", 0.8333, 0.1667, 0.2235], ["C", 0.1667, 0.6667, 0.2375], ["C", 0.3333, 0.0, 0.2375], ["C", 0.1667, 0.1667, 0.2375], ["C", 0.3333, 0.5, 0.2375], ["C", 0.5, 0.8333, 0.2375], ["C", 0.5, 0.3333, 0.2375], ["C", 0.6667, 0.6667, 0.2375], ["C", 0.8333, 0.0, 0.2375], ["C", 0.6667, 0.1667, 0.2375], ["C", 0.8333, 0.5, 0.2375], ["C", 0.0, 0.8333, 0.2375], ["C", 0.0, 0.3333, 0.2375], ["H", 0.1667, 0.6667, 0.2612], ["H", 0.3333, 0.0, 0.2612], ["H", 0.1667, 0.1667, 0.2612], ["H", 0.3333, 0.5, 0.2612], ["H", 0.5, 0.8333, 0.2612], ["H", 0.5, 0.3333, 0.2612], ["H", 0.6667, 0.6667, 0.2612], ["H", 0.8333, 0.0, 0.2612], ["H", 0.6667, 0.1667, 0.2612], ["H", 0.8333, 0.5, 0.2612], ["H", 0.0, 0.8333, 0.2612], ["H", 0.0, 0.3333, 0.2612], ["O", 0.4825, 0.7391, 0.6869], ["N", 0.502, 0.8702, 0.8096], ["N", 0.9612, 0.5405, 0.7205], ["N", 0.3039, 0.633, 0.9625], ["Si", 0.1537, 0.6479, 0.9518], ["N", 0.777, 0.6553, 0.7434], ["O", 0.1167, 0.8205, 0.8763], ["N", 0.2251, 0.4184, 0.8059], ["N", 0.8633, 0.0629, 0.7442], ["O", 0.2568, 0.456, 0.9157], ["O", 0.5243, 0.0013, 0.965], ["Si", 0.6845, 0.5546, 0.6684], ["Si", 0.8927, 0.773, 0.7696], ["N", 0.4828, 0.4934, 0.9592], ["Si", 0.8648, 0.6239, 0.7149], ["N", 0.3038, 0.04, 0.7424], ["Si", 0.52, 0.3556, 0.946], ["Si", 0.3848, 0.9435, 0.7296], ["N", 0.3479, 0.2353, 0.7997], ["Si", 0.1879, 0.1665, 0.9464], ["O", 0.6939, 0.696, 0.6837], ["Si", 0.8206, 0.3604, 0.7109], ["N", 0.7059, 0.1714, 0.8014], ["O", 0.6494, 0.3823, 0.8163], ["Si", 0.8546, 0.8728, 0.9474], ["O", 0.7794, 0.2946, 0.7442], ["N", 0.5504, 0.3634, 0.9077], ["O", 0.2136, 0.5983, 0.6993], ["O", 0.6293, 0.7841, 0.8699], ["N", 0.587, 0.7653, 0.7437], ["N", 0.4626, 0.4573, 0.7435], ["O", 0.5498, 0.4969, 0.6449], ["O", 0.9712, 0.9425, 0.6441], ["O", 0.5741, 0.0645, 0.8541], ["O", 0.8365, 0.7233, 0.9632], ["N", 0.7972, 0.6321, 0.8802], ["N", 0.2797, 0.9455, 0.7939], ["Si", 0.383, 0.5593, 0.9392], ["Si", 0.9431, 0.4024, 0.8821], ["Si", 0.8314, 0.3738, 0.9477], ["N", 0.9078, 0.8791, 0.8542], ["Si", 0.3708, 0.1179, 0.7772], ["O", 0.7793, 0.0137, 0.8337], ["O", 0.1357, 0.4924, 0.7558], ["Si", 0.1981, 0.2529, 0.794], ["N", 0.7929, 0.3662, 0.8598], ["O", 0.363, 0.6051, 0.8581], ["N", 0.4958, 0.042, 0.6437], ["Si", 0.4666, 0.7235, 0.8821], ["Si", 0.9054, 0.1129, 0.7075], ["O", 0.3135, 0.6936, 0.6449], ["O", 0.1631, 0.2959, 0.9633], ["N", 0.672, 0.3589, 0.9627], ["O", 0.9641, 0.6817, 0.8291], ["Si", 0.1675, 0.8728, 0.7616], ["Si", 0.6571, 0.0124, 0.9446], ["Si", 0.3261, 0.4699, 0.8378], ["Si", 0.1361, 0.6039, 0.731], ["Si", 0.9847, 0.0486, 0.7673], ["Si", 0.4843, 0.3343, 0.825], ["Si", 0.3242, 0.9875, 0.6615], ["N", 0.7367, 0.9747, 0.697], ["N", 0.3789, 0.8214, 0.8829], ["O", 0.2955, 0.3076, 0.6981], ["Si", 0.3384, 0.8299, 0.8043], ["N", 0.9928, 0.4997, 0.9642], ["N", 0.0249, 0.0129, 0.96], ["O", 0.8107, 0.1988, 0.9612], ["Si", 0.6537, 0.1701, 0.7648], ["N", 0.2399, 0.7787, 0.7428], ["N", 0.6404, 0.0319, 0.91], ["O", 0.1459, 0.6594, 0.9174], ["N", 0.0808, 0.5623, 0.8657], ["Si", 0.0461, 0.5895, 0.8296], ["Si", 0.8901, 0.9622, 0.8224], ["Si", 0.775, 0.3345, 0.8211], ["N", 0.9398, 0.2888, 0.6966], ["O", 0.663, 0.844, 0.6426], ["Si", 0.6549, 0.1814, 0.6583], ["O", 0.0091, 0.2962, 0.8912], ["Si", 0.3058, 0.3269, 0.7342], ["N", 0.5637, 0.0112, 0.7431], ["O", 0.4291, 0.2455, 0.8563], ["N", 0.1633, 0.224, 0.7558], ["O", 0.8461, 0.6631, 0.6432], ["Si", 0.6752, 0.9369, 0.7359], ["O", 0.6734, 0.2154, 0.6922], ["N", 0.3546, 0.1975, 0.9605], ["O", 0.8391, 0.8653, 0.9123], ["O", 0.5375, 0.2224, 0.7686], ["O", 0.9695, 0.7768, 0.694], ["N", 0.7099, 0.8942, 0.9608], ["Si", 0.1877, 0.2027, 0.6727], ["O", 0.0149, 0.7246, 0.7732], ["Si", 0.9921, 0.3262, 0.6615], ["N", 0.2904, 0.1358, 0.6521], ["Si", 0.3948, 0.2164, 0.8913], ["O", 0.0317, 0.9293, 0.7522], ["Si", 0.599, 0.6217, 0.7436], ["O", 0.1688, 0.7986, 0.9653], ["N", 0.1991, 0.6597, 0.8083], ["Si", 0.7739, 0.7873, 0.8805], ["Si", 0.9948, 0.8146, 0.6596], ["O", 0.8142, 0.1843, 0.6433], ["N", 0.3498, 0.9025, 0.691], ["O", 0.4021, 0.0717, 0.898], ["N", 0.7416, 0.4813, 0.6932], ["Si", 0.1737, 0.3182, 0.8936], ["Si", 0.9583, 0.7533, 0.86], ["O", 0.2316, 0.3341, 0.8602], ["Si", 0.3338, 0.7338, 0.6807], ["N", 0.1255, 0.2928, 0.6481], ["Si", 0.7296, 0.4467, 0.8888], ["N", 0.2264, 0.1988, 0.9084], ["O", 0.676, 0.3269, 0.6413], ["Si", 0.5068, 0.0063, 0.8872], ["N", 0.1587, 0.845, 0.6455], ["N", 0.9554, 0.4349, 0.809], ["O", 0.491, 0.6782, 0.9155], ["N", 0.8391, 0.8626, 0.7905], ["N", 0.0355, 0.108, 0.8036], ["O", 1.0, 0.4661, 0.6444], ["Si", 0.1251, 0.49, 0.7918], ["O", 0.0395, 0.0996, 0.6917], ["Si", 0.6499, 0.8205, 0.6785], ["Si", 0.6346, 0.0198, 0.8246], ["Si", 0.1926, 0.7239, 0.8847], ["O", 0.4804, 0.4825, 0.8303], ["N", 0.8463, 0.4172, 0.9119]]}, "definitions": "The barrier for holes is the channel's valence edge less the insulator's, and that for electrons is the insulator's conduction edge less the channel's. By our own rule, the glass's valence edge passes over one filled level for every 20 anions, which in oxides usually puts it 0.2 to 0.7 eV under the highest, and with nitrogen can put it further. Its conduction edge passes over up to as many empty levels that are spread over fewer than ten atoms.", "run_times": ["r²SCAN and HSE06 on the channel's crystal (8 atoms): 8 s on 16 vCPUs (Intel Xeon).", "melt, quench and vibrations of the glass with PET-MAD, 6 runs (125 atoms): 1,807 to 3,124 s each on 4 vCPUs (AMD EPYC).", "r²SCAN relaxation of the glass in the DFT code, 5 runs (125 atoms): 89 to 434 s each on 16 vCPUs (AMD EPYC).", "levels of the glass in the DFT code, once with HSE06 and twice with dielectric-dependent PBE0, 5 runs (125 atoms): 281 to 481 s each on 16 vCPUs (AMD EPYC, Intel Xeon).", "r²SCAN relaxation of the glass in the DFT code, with no result: 279 s on 16 vCPUs (AMD EPYC).", "melt and quench of the insulator on the channel with PET-MAD, 10 runs (297 atoms): 744 to 2,793 s each on 16 vCPUs (AMD EPYC, Intel Xeon).", "r²SCAN relaxation of the stack in the DFT code, 10 runs (393 atoms): 163 to 406 s each on 16 vCPUs (AMD EPYC, Intel Xeon)."]}